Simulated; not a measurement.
{"formula": "RbOsOCl4", "space_group": "C2/m", "property": "a calculation that gave no result", "of": {"calculation": "magnetocrystalline anisotropy", "settings": {"functional": "r2SCAN", "self-consistent": false}}, "method": {"name": "magnetocrystalline anisotropy, for the crystal as relaxed in r²SCAN+rVV10", "program": "dft"}, "notes": ["The remaining notes are on the crystal's structure and ground state.", "Without a U, the gap in r²SCAN+rVV10 of a compound with moments on an open d shell can be several times too narrow.", "The magnetic orders were compared without spin–orbit coupling, which is strong on Os, and can change which is lowest.", "r²SCAN+rVV10 can choose the wrong magnetic order, or give one to a crystal that really has none."], "caution": "The crystal's structure or ground state is in some doubt; see the notes after the results.", "structure": {"cell": {"a": 12.07, "b": 3.743, "c": 7.545, "beta": 109.63}, "sites": [["Rb", "2a", 0, 0, 0], ["Os", "2d", 0, 0.5, 0.5], ["O", "2c", 0, 0, 0.5], ["Cl", "4i", 0.3498, 0, 0.205], ["Cl", "4i", 0.3595, 0, 0.6486]], "relaxed_in": "r²SCAN+rVV10", "starting_structure": "a calculated one from the Open Quantum Materials Database"}, "ground_state": {"method": "r²SCAN+rVV10", "program": "dft", "energy_above_hull_meV_per_atom": 19, "magnetic_order": "antiferromagnetic"}, "notes_on_the_results": {"notes": ["The anisotropy is not settled, since second variation couldn't be solved, and self-consistent runs alone aren't made for an order of so low a symmetry. The finest k-mesh has 60 points, with a smearing of 0.05 eV.", "The remaining notes are on the crystal's structure and ground state.", "The crystal's strongest bonds, judged by their lengths, formed layers before its relaxation, and now form a three-dimensional network."]}, "run_times": {"this_calculation": ["r²SCAN single point with force-theorem magnetic anisotropy, stopped by an error (14 atoms, 60 k-points, spin-polarised): 27 s on 16 vCPUs (AMD EPYC).", "r²SCAN single point (14 atoms, 60 k-points, spin-polarised): 32 s on 16 vCPUs (Intel Xeon).", "pymatgen, Ewald sums of magnetic dipoles: 1 s on 4 vCPUs (Intel Xeon).", "Together these used 16 vCPU-minutes."]}}